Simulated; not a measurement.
{"formula": "LaSbS2Br2", "space_group": "P2_1/c", "property": "relaxed structure and ground state", "method": {"name": "revPBE", "program": "dft", "in_general": "The crystal is relaxed with density functional theory in a plane-wave PAW code, using revPBE, a GGA functional, with spin. DFT starts from a learned potential's guess (PET-MAD or PET-OMat) where that lies near the starting structure, and from the starting structure too where the guess goes far. A few collinear magnetic orders are tried wherever a moment survives, and the relaxation keeps the starting symmetry unless such an order lowers it. All this is at 0 K, for perfectly ordered crystals, without zero-point energy, spin–orbit coupling, a Hubbard U or long-range dispersion forces."}, "caution": "Some of these results are doubtful; see the notes after them.", "values": {"volume_Å3_per_atom": 38.22, "density_g_per_cm3": 3.51, "formation_energy_eV_per_atom": -1.297, "band_gap_eV": 2.45, "least_direct_gap_eV": 2.45, "magnetic_order": "none"}, "structure": {"cell": {"a": 8.801, "b": 9.457, "c": 22.711, "beta": 103.93}, "sites": [["La", "4e", 0.1156, 0.1497, 0.2421], ["La", "4e", 0.376, 0.6495, 0.246], ["Sb", "4e", 0.213, 0.6645, 0.9061], ["Sb", "4e", 0.2148, 0.0343, 0.9068], ["S", "4e", 0.0066, 0.6502, 0.405], ["S", "4e", 0.1647, 0.6589, 0.7954], ["S", "4e", 0.1656, 0.0412, 0.7959], ["S", "4e", 0.421, 0.6515, 0.4267], ["Br", "4e", 0.0561, 0.6495, 0.1527], ["Br", "4e", 0.3463, 0.5375, 0.6846], ["Br", "4e", 0.3463, 0.1633, 0.6848], ["Br", "4e", 0.4199, 0.1492, 0.3455]], "relaxed_in": "revPBE", "starting_structure": "a measured one from the Crystallography Open Database", "before_relaxation": {"space_group": "P2_1/c", "cell": {"a": 8.785, "b": 9.236, "c": 17.372, "beta": 104.09}, "sites": [["La", "4e", 0.1139, 0.1351, 0.2366], ["La", "4e", 0.3776, 0.6301, 0.2555], ["Sb", "4e", 0.2269, 0.6602, 0.946], ["Sb", "4e", 0.2304, 0.0446, 0.9536], ["S", "4e", 0.027, 0.6493, 0.4481], ["S", "4e", 0.1606, 0.666, 0.804], ["S", "4e", 0.1632, 0.0655, 0.8117], ["S", "4e", 0.4266, 0.6484, 0.448], ["Br", "4e", 0.0549, 0.6247, 0.1274], ["Br", "4e", 0.3385, 0.5607, 0.6593], ["Br", "4e", 0.3421, 0.1756, 0.6652], ["Br", "4e", 0.4224, 0.1276, 0.3679]]}}, "measured": ["Measured at an unlisted temperature: a = 8.785 Å, b = 9.236 Å, c = 17.372 Å and β = 104.09° (Gout et al., Journal of Solid State Chemistry 158, 218, 2001; COD 1526152). The relaxed volume is 34.2% larger. In the measured cell, the relaxed fractional coordinates put the farthest atom 0.80 Å from its measured place. One La atom's 5 nearest S in the measured crystal lie at a mean of 3.04 Å, and in the relaxed one the same atoms lie at a mean of 3.12 Å. Either the calculation or the measurement may be at fault, since published coordinates are often much less sure than the cell."], "notes_on_the_results": {"notes": ["Relaxed LaSbS₂Br₂: space group P2_1/c, 48 atoms in the primitive cell, 38.22 Å³ per atom, 3.51 g/cm³", "Neighbours: La1 has 5 S at 3.01 to 3.25 Å and 4 Br (1 at 3.11, 1 at 3.12 and 2 at 3.20 Å). La2 has 2 S at 3.00 Å and 6 Br at 3.06 to 3.26 Å. Sb1 and Sb2 have 3 S at 2.45 to 2.52 Å [SbS₃ trigonal pyramid]. S1 has 2 Sb at 2.52 Å (88° apart) and 1 La at 3.25 Å. S2 and S3 have 1 Sb at 2.45 Å and 3 La at 3.00 to 3.16 Å. S4 has 2 Sb at 2.49 Å (89° apart). Br1 and Br4 have 2 La at 3.06 to 3.12 Å (90 to 92° apart). Br2 and Br3 have 3 La at 3.12 to 3.26 Å. The shortest Sb–Sb distance is 3.50 Å.", "The strongest bonds, judged by their lengths, form layers, and the shortest contact between those is S–S at 4.36 Å.", "DFT ends in this structure from a learned potential's guess, which lay near the starting structure.", "Formation energy: −1.297 eV per atom, from double hcp La (space group P6_3/mmc), rhombohedral Sb (space group R-3m), orthorhombic S₈ (space group Fddd) and solid Br₂ (space group Cmce).", "Magnetism: no moments survive from a start with parallel spins.", "Band gap (revPBE): 2.45 eV, direct, at a point near k = (0.3, 0, 0.2). The valence bands are as high at the zone-boundary point k = (0, 0, 0.5), to within 0.01 eV. Here k is in the reciprocal axes of the conventional cell."], "on_the_method": {"caveats": ["Its layers, chains or molecules are all but unbound in this functional, so its volume probably depends on where the relaxation stopped."]}}, "run_times": {"this_calculation": ["The learned potential PET-MAD, first guess at the structure, which DFT may not use (48 atoms): 16 s on 4 vCPUs (AMD EPYC).", "revPBE single point (48 atoms, 12 k-points, spin-polarised): 17 s on 16 vCPUs (AMD EPYC).", "revPBE relaxation, 3 runs (48 atoms): from 24 s (9 k-points, 2 steps) to 3.9 min (12 k-points, 14 steps) on 16 vCPUs (Intel Xeon), summing to 4.8 min.", "revPBE single point with band energies, 2 runs (48 atoms, 9 k-points): 47 s (bands at 45 k-points) and 61 s (bands at 60 k-points) on 16 vCPUs (AMD EPYC).", "Together these used 1.8 vCPU-hours."]}}